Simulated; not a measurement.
{"formula": "WO2Cl2", "space_group": "Pmc2_1", "property": "point defect", "of": {"defect": "O on Cl's site"}, "method": {"name": "r²SCAN+rVV10 supercell at one k-point, searched from several starting structures in PBEsol, corrected for its size, and set against HSE06's band edges", "program": "VASP 6.6.1, with our DFT code for the band edges and the permittivity, and pydefect 0.10.1 for the correction"}, "notes": ["Charges from +3 to −1 were calculated, in a supercell of 50 atoms whose images lie 10.9 Å apart. There, at one mean-value k-point, away from Γ, VASP relaxed 15 defect structures with PBEsol, and then, with r²SCAN+rVV10, the best at each charge that the defect held. A relaxation stops, often at its first step in the second functional, once it is predicted to gain under 4 meV more in the first or 8 meV in the second, and that gain is counted. One that runs out of steps may have up to 50 meV left. The size correction (after Kumagai and Oba) uses a static permittivity of 3.9 to 8.9 by axis.", "Only the nearest neighbours are listed, so longer bonds may be left out.", "The remaining notes are on the crystal's structure and ground state.", "The gap in r²SCAN+rVV10 is typically 20 to 30% too narrow, by our tests."], "caution": "Some of these results are doubtful; see the notes after them.", "values": {"stable_charges": null, "transition_levels": null, "formation_energy_with_fermi_level_at_valence_band_top_eV": null, "formation_energy_with_fermi_level_in_mid_gap_eV": null}, "structure": {"cell": {"a": 7.978, "b": 3.865, "c": 7.623}, "sites": [["W", "2a", 0, 0.0554, 0], ["O", "2a", 0, 0.0071, 0.2308], ["O", "2a", 0, 0.4925, 0.483], ["Cl", "4c", 0.2838, 0.0165, 0.4664]], "relaxed_in": "r²SCAN+rVV10", "starting_structure": "a calculated one from the Materials Project"}, "ground_state": {"method": "r²SCAN+rVV10", "program": "our DFT code", "energy_above_hull_meV_per_atom": 17, "magnetic_order": "none"}, "notes_on_the_results": {"notes": ["The band edges are HSE06's, by our DFT code, 3.2 eV apart. Aligned by the mean electrostatic potential, HSE06's valence-band top lies 0.54 eV below r²SCAN+rVV10's, and its conduction-band bottom 0.24 eV above r²SCAN+rVV10's, whose gap is 2.41 eV with the supercell's settings. These values leave out spin–orbit coupling, which narrows the ground state's gap by 0.07 eV. Unless it is said below, a deep level stays put while those edges move, so its depth changes by that edge's shift.", "The defect's levels aren't settled, since at a charge of +3 and +1 the whole cell rearranged. Started from the same rearrangement, the perfect supercell gains nothing that matters in PBEsol, so the rearrangement is the defect's own, and reaches too far for this cell.", "The study goes on without counting those runs of the defect, so none of the numbers below is settled. That leaves no calculated state at a charge of +3, though one there may be stable. It may lie far lower, so any formation energy below may be far too high, and any charge beyond those that were calculated is a guess. As the Fermi level rises through the gap, the defect's charge goes from +2 to +1, then 0, then −1. (+2/+1) lies 0.29 eV above the valence-band top and 2.90 eV below the conduction-band bottom. (+1/0) lies 0.81 eV above the valence-band top and 2.39 eV below the conduction-band bottom. (0/−1) lies 1.26 eV above the valence-band top and 1.94 eV below the conduction-band bottom. A missing state could only deepen the acceptor level.", "At a charge of −1, it has 1 W at 1.72 Å, where Cl had 1 W at 2.30 Å, and lies 0.4 Å off the site. At a charge of 0, with one unpaired electron and 77% of the atoms' spin on one Cl and one O, it has 1 W at 1.70 Å, where Cl had 1 W at 2.30 Å. At a charge of +1, it has 1 W at 1.72 Å, where Cl had 1 W at 2.30 Å, and lies 1.1 Å off the site, and one Cl atom has moved 0.9 Å towards the defect's site, and one Cl and one O have formed a bond of 1.71 Å. At a charge of +2, with one unpaired electron and 84% of the atoms' spin on one O and two Cl, it has 1 W at 1.71 Å, where Cl had 1 W at 2.30 Å, and lies 0.9 Å off the site, and one Cl atom has moved 1.0 Å towards the defect's site, and one Cl and one O have formed a bond of 1.70 Å.", "Formation energy, not settled: 2.32 eV with the Fermi level in mid-gap (1.56 eV at the valence-band top and 0.72 eV at the conduction-band bottom), with chemical potentials, counted from the elements at 0 K, of −2.54 eV for O and −1.09 eV for Cl, in equilibrium with solid WOCl₄ from the Materials Project and solid W₁₇O₄₇ from the Materials Project. By these energies the crystal can't form from Cl₂ and O₂ at 1000 K and 1 bar (−1.20 eV for Cl and −1.10 eV for O), so the growth that needs the least of those gases is taken, whether or not it is the best.", "At a charge of 0 the defect can capture an electron from the conduction-band bottom, which frees 1.94 eV. Its luminescence isn't settled, since its levels aren't, so these numbers are only for information. The atoms then move, by 5.6 amu^½ Å in mass-weighted distance, and give 1.02 eV to phonons, so the emission peaks at 0.92 eV. Of that relaxation, 0.23 eV is the correction for the cell's size, mostly for the ions' polarisation beyond it. The motion and its forces are only those within the cell. By the forces that set off that motion, the phonons' mean energy is 39 meV, and so the Huang–Rhys factor is 26. That makes the band 0.47 eV wide at half its height in the cold, and 0.59 eV at 300 K. The two states' parabolas cross 0.21 eV up, which is the classical barrier to capture without light. Any error in HSE06's gap passes into these energies.", "At a charge of +3 and +1 at least one starting structure didn't settle, or rearranged the whole cell, and is left out. That near the valence-band top, and at so high a charge, (+2/+1) may not lie in the gap at all, given the error of the correction for the cell's size.", "These further numbers aren't settled. States at a charge of +3 and +1 aren't counted, since the whole cell rearranged. If they are counted, then by r²SCAN+rVV10's own states, at +3, +2, +1, 0 and −1, (+3/+1) lies 0.29 eV above the valence-band top, and (+1/−1) lies 1.59 eV below the conduction-band bottom. The formation energy in mid-gap is then 2.30 eV, under the conditions of growth that favour the defect most.", "The remaining notes are on the crystal's structure and ground state.", "The crystal lies 17 meV per atom above another structure of this formula, one from our own calculations in space group Cc."], "on_the_method": {"known_error": "This sort of defect wasn't checked systematically, but donors' levels deeper than 0.1 eV were 0.4 eV from measured ones on average, and anion vacancies' 0.6 eV; formation energies were 0.5 eV off for Schottky and Frenkel pairs, nearly all in halides, and a like calculation of neutral oxygen vacancies was 0.8 eV off."}}, "run_times": {"this_property": ["Our DFT code, r²SCAN single point, 2 runs (10 atoms): 11 s (40 k-points) and 18 s (160 k-points) on 4 vCPUs (AMD EPYC).", "Our DFT code, r²SCAN single point with band energies, 2 runs (10 atoms, 40 k-points): 12 s (bands at 20 k-points) and 24 s (bands at 69 k-points) on 4 vCPUs (AMD EPYC).", "Our DFT code, HSE06 single point with band energies (10 atoms, 54 k-points, bands at 4 k-points): 63 s on 16 vCPUs (AMD EPYC).", "Our DFT code, r²SCAN single point with band energies (10 atoms, 108 k-points, bands at 4 k-points): 10 s on 4 vCPUs (AMD EPYC).", "Our DFT code, r²SCAN DFPT Γ-point phonons, permittivity and Born charges with their ground state (10 atoms, 72 k-points, further k-points of its own for the field's response): 33 s on 16 vCPUs (AMD EPYC).", "pydefect, finite-size charge corrections, 19 runs: 2 to 3 s each on 4 vCPUs (AMD EPYC), summing to 50 s.", "Its runs, timed or not, include those on the perfect crystal, and any on an element, but not those behind its hull of competing phases."]}}